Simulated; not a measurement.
{"formula": "V3PdCu", "space_group": "I4mm", "property": "magnetic ground state among collinear orders", "method": {"name": "r²SCAN", "program": "dft", "known_error": "On metals of V to Ni other than oxides and halides in our tests, it told rightly whether a magnet has a net moment or is an antiferromagnet in 82 of 96, made strong magnets' net moments 14% too large on average, and gave moments to 13 of 22 that have no magnetic order. Its competing phases and elements may have used any of our builds. Put on one zero, their energies agreed within 0.13 meV per atom in nine of ten, but about one magnetic run in fifty ended in another state."}, "notes": ["The moments are spins alone, and a site's is that within a sphere whose radius is about 0.4 of its atom's shortest bond.", "A label such as V1 counts that element's sites, in the structure's order.", "Plain r²SCAN's moments in the antiferromagnetic metals that we tested were about right where the measured ones are large, but 1 to 2 μB too high where those are about 2 μB or less. Plain r²SCAN also gives moments, small or large, to many metals that have no magnetic order."], "caution": "Some of these results are doubtful; see the notes after them.", "structure": {"cell": {"a": 3.043, "c": 14.495}, "sites": [["V", "2a", 0, 0, 0], ["V", "2a", 0, 0, 0.1965], ["V", "2a", 0, 0, 0.5967], ["Pd", "2a", 0, 0, 0.8022], ["Cu", "2a", 0, 0, 0.4042]], "relaxed_in": "r²SCAN", "starting_structure": "a calculated one from the Open Quantum Materials Database"}, "values": {"magnetic_order": "antiferromagnetic", "kind_of_order_is_decided_in_this_method": true, "net_moment_μB_per_formula_unit": 0.0, "site_moments_μB": {"V1": [1.33, -1.33], "V2": [1.24, -1.24], "Pd": [0.04, -0.04]}, "list_of_orders": [{"order": "the ground state's order (spins opposed in all of the V1–V2 pairs at 2.82 Å)", "energy_meV_per_magnetic_atom": -30}, {"order": "no moments", "energy_meV_per_magnetic_atom": 0}]}, "ground_state": {"method": "r²SCAN", "program": "dft", "energy_above_hull_meV_per_atom": 0}, "notes_on_the_results": {"notes": ["By their coarse meshes of k-points, the list's energies can be several meV off.", "Spins are opposed in all of the V1–V2 pairs at 2.85 Å and in all of the V1–V1 pairs at 3.04 Å.", "This is the lowest state found from nine collinear starts. The list's distances and energies, per magnetic atom, are from rougher runs with fewer k-points, on the structure relaxed from parallel spins. With the two compared states relaxed and with the full k-points, this state lies 36 meV per magnetic atom below the state without moments. The atoms that count as magnetic here are 2/3 of the V."]}}